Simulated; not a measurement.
{"formula": "CaCuScS3", "space_group": "Cmcm", "property": "band gap under pressure", "method": {"name": "r²SCAN, from cells of slightly less and more volume with the shape and atoms relaxed, at 0 K", "program": "dft", "known_error": "In our tests of r²SCAN on nine mostly stiff crystals without moments, the gap's dE/d ln V was on average 1.0 eV from the measured one and its dE/dP 7 meV per GPa, though a soft crystal's error per GPa can be many times that."}, "notes": ["The remaining notes are on the crystal's structure and ground state.", "r²SCAN puts Cu's and Ag's filled d levels too high, so such a compound's gap is typically 0.6 to 1.1 eV too narrow, and can close."], "caution": "Some of these results are doubtful; see the notes after them.", "structure": {"cell": {"a": 3.741, "b": 12.475, "c": 9.744}, "sites": [["Ca", "4c", 0, 0.2469, 0.25], ["Cu", "4c", 0, 0.5247, 0.25], ["Sc", "4a", 0, 0, 0], ["S", "4c", 0, 0.9166, 0.25], ["S", "8f", 0, 0.364, 0.5645]], "relaxed_in": "r²SCAN", "starting_structure": "a calculated one, made by putting other elements into a structure from the Materials Project or the Crystallography Open Database and relaxing it with the learned potential PET-OMat"}, "values": {"gap_slope_with_pressure_meV_per_GPa": -8.0, "gap_slope_with_log_volume_eV": 0.54, "least_direct_gap_slope_with_log_volume_eV": -0.4, "hydrostatic_bulk_modulus_GPa": 67.3}, "ground_state": {"method": "r²SCAN", "program": "dft", "energy_above_hull_meV_per_atom": 2, "band_gap_eV": 1.16, "magnetic_order": "none"}, "notes_on_the_results": {"notes": ["With 2% less and more volume (steps of 0.02 in ln V), and the shape and atoms relaxed, the pressure changes by +1.41 and −1.28 GPa, which is a bulk modulus of 67.3 GPa. Each 1% of volume changes a by 0.23%, b by 0.38% and c by 0.39%.", "The r²SCAN gap changes by −12 meV when squeezed and by +9 meV when stretched, so dE/d ln V is 0.54 eV and dE/dP is −8.0 meV per GPa.", "The least direct gap changes by +7 meV when squeezed and by −9 meV when stretched, so its dE/d ln V is −0.40 eV and its dE/dP is 5.9 meV per GPa.", "In this method a strain lowers the structure's energy, so it is mechanically unstable, and these results are for it with its symmetry kept.", "A slope of under 1 eV in the volume is within the method's error, so even its sign is unsure."]}, "run_times": {"this_property": ["r²SCAN relaxation in a fixed cell, 6 runs (12 atoms, 160 k-points): from 10 s (2 steps) to 16 s (3 steps) on 16 vCPUs (AMD EPYC), summing to 77 s.", "r²SCAN single point with band energies, 3 runs (12 atoms, 48 k-points, bands at 28 k-points): 14 to 16 s each on 4 vCPUs (AMD EPYC), summing to 45 s.", "Together these used 24 vCPU-minutes."]}}